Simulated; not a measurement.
{"formula": "Mn4GaC2", "space_group": "Cmcm", "property": "relaxed structure and formation energy", "method": {"name": "r²SCAN", "program": "dft", "known_error": "On magnetic metals in our tests, it missed measured formation enthalpies by 0.08 eV per atom and volumes by 2% on average. Its competing phases and elements may have used any of our builds. Put on one zero, their energies agreed within 0.13 meV per atom in nine of ten, but about one magnetic run in fifty ended in another state."}, "notes": ["A learned potential took the relaxation's first steps, and DFT finished it. No distortion of lower symmetry was looked for, except any that an order of spins or orbitals brings, so the crystal may be unstable against one.", "The hull is built from a list of measured and predicted phases of these elements, in the same method. Most of those were relaxed by a learned potential and then loosely by DFT, which in a few left the potential's cell as it was.", "In our tests the cohesive energies of 22 transition metals missed by 0.4 eV per atom on average, and a compound carries its elements' errors in proportion.", "The states at the Fermi level are averaged over about 0.1 eV.", "A label such as Mn1 counts that element's sites, in the structure's order.", "Our list of phases has no other structure of this formula, so none was compared.", "r²SCAN can give a metal moments that are too large, or that the real one lacks, and can choose the wrong order."], "values": {"formation_energy_eV_per_atom": -0.081, "energy_above_hull_meV_per_atom": 51, "cohesive_energy_eV_per_atom": 4.51, "band_gap_eV": 0.0, "states_at_fermi_level_per_eV_per_atom": 0.38, "unenhanced_sommerfeld_coefficient_mJ_per_K2_per_mol_of_atoms": 0.9, "density_g_per_cm3": 6.82, "volume_Å3_per_atom": 10.9, "magnetic_order": "ferromagnetic", "kind_of_order_is_decided_in_this_method": true, "net_moment_μB_per_formula_unit": 9.95, "dimensions_of_bonding": 3, "is_polar": false, "nearest_neighbours_Å": {"Mn–C": 1.95, "Mn–Ga": 2.51}, "neighbours": {"Mn1": "4 C at 2.11 Å, 12 Mn at 2.75 to 3.10 Å and 2 Ga at 2.80 Å", "Mn2": "2 C at 2.00 Å (154° apart), 3 Ga (2 at 2.51 and 1 at 2.97 Å) and 6 Mn (4 at 2.71 and 2 at 2.99 Å)", "Mn3": "3 C (2 at 1.95 and 1 at 1.96 Å), 2 Ga at 2.52 Å and 10 Mn at 2.53 to 3.09 Å", "Ga": "9 Mn at 2.51 to 2.97 Å", "C": "6 Mn at 1.95 to 2.11 Å [CMn₆ octahedron, angles 81 to 100°]"}, "shortest_distances_of_other_pairs_Å": {"Ga–Ga": 2.99}, "lowest_mixture_of_other_formulas": [{"formula": "Mn2GaC", "space_group": "P6_3/mmc", "share_of_atoms": 0.571, "formation_energy_eV_per_atom": -0.173, "structure_is_by_analogy": true}, {"formula": "Mn2C", "space_group": "Pnnm", "share_of_atoms": 0.429, "formation_energy_eV_per_atom": -0.077, "structure_is_by_analogy": true}], "energy_above_that_mixture_meV_per_atom": 51}, "structure": {"cell": {"a": 2.986, "b": 9.963, "c": 10.263}, "sites": [["Mn", "4a", 0, 0, 0], ["Mn", "4c", 0, 0.409, 0.25], ["Mn", "8f", 0, 0.256, 0.5994], ["Ga", "4c", 0, 0.1114, 0.25], ["C", "8f", 0, 0.3636, 0.0606]], "relaxed_in": "r²SCAN", "before_relaxation": {"source": "a calculated one from the Alexandria database", "space_group": "Cmcm", "cell": {"a": 2.982, "b": 9.902, "c": 10.235}, "sites": [["Mn", "4a", 0, 0, 0], ["Mn", "4c", 0, 0.4091, 0.25], ["Mn", "8f", 0, 0.2528, 0.5995], ["Ga", "4c", 0, 0.112, 0.25], ["C", "8f", 0, 0.3652, 0.059]]}}, "notes_on_the_results": {"notes": ["Through its 4 C, Mn1 shares edges with 4 Mn, and corners with 12 Mn (Mn–C–Mn 96 to 174°). Through its 2 C, Mn2 shares corners with 10 Mn (Mn–C–Mn 87 to 160°). Through its 3 C, Mn3 shares edges with 3 Mn, and corners with 9 Mn (Mn–C–Mn 87 to 174°). That count leaves out Ga.", "The formation energy is relative to antiferromagnetic δ-Mn (lower in r²SCAN than its usual form), α-Ga and graphite."]}, "run_times": {"relaxation_and_ground_state": ["The learned potential PET-OMat, first guess at the structure, which DFT may not use (14 atoms): 7 s on 4 vCPUs (Intel Xeon).", "r²SCAN single point, 8 runs: from 8 s (14 atoms, 240 k-points, light settings) to 68 s (28 atoms, 32 k-points, spin-polarised) on 4 vCPUs, summing to 2.8 min.", "r²SCAN single point, 17 runs (spin-polarised): from 7 s (14 atoms, 240 k-points, light settings) to 33 s (28 atoms, 120 k-points, light settings) on 16 vCPUs, summing to 4.9 min.", "r²SCAN relaxation, 5 runs (spin-polarised): from 15 s (14 atoms, 324 k-points, 6 steps) to 35 s (28 atoms, 126 k-points, 7 steps) on 16 vCPUs, summing to 2.5 min.", "r²SCAN single point with band energies (14 atoms, 640 k-points, bands at 274 k-points, spin-polarised): 20 s on 16 vCPUs (AMD EPYC).", "Together these used 2.2 vCPU-hours."]}}